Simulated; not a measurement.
{"formula": "BaMg3Ge2", "space_group": "C2/m", "property": "electric field gradients and quadrupole couplings", "method": {"name": "r²SCAN", "program": "dft", "known_error": "In our tests on 74 crystals, 83 quadrupole couplings of various elements lay typically 10% from the measured ones, and within 25% four times in five, though small ones can be far off."}, "notes": ["The gradients are for atoms at rest. Vzz is the tensor's principal value of largest size. A coupling is the size of eQVzz/h, for the isotope's tabulated quadrupole moment Q (Stone, IAEA, INDC(NDS)-0833, 2021). A site's number counts its element's sites in the structure's order."], "caution": "Some of these results are doubtful; see the notes after them.", "structure": {"cell": {"a": 18.268, "b": 4.472, "c": 11.127, "beta": 103.4}, "sites": [["Ba", "2a", 0, 0, 0], ["Ba", "4i", 0.1543, 0, 0.7056], ["Mg", "2d", 0, 0.5, 0.5], ["Mg", "4i", 0.0449, 0, 0.3463], ["Mg", "4i", 0.2139, 0, 0.3923], ["Mg", "4i", 0.3218, 0, 0.0242], ["Mg", "4i", 0.3738, 0, 0.7848], ["Ge", "4i", 0.197, 0, 0.1336], ["Ge", "4i", 0.3545, 0, 0.5352], ["Ge", "4i", 0.4725, 0, 0.2194]], "relaxed_in": "r²SCAN", "starting_structure": "a calculated one from the Alexandria database"}, "values": {"sites": {"Ba1": {"Vzz_1e21_V_per_m2": -2.95, "asymmetry": 0.11, "isotope": "137Ba", "quadrupole_coupling_size_MHz": 16.8, "highest_NQR_line_MHz": 8.43}, "Ba2": {"Vzz_1e21_V_per_m2": 3.85, "asymmetry": 0.81, "isotope": "137Ba", "quadrupole_coupling_size_MHz": 22.0, "highest_NQR_line_MHz": 12.1}, "Mg1": {"Vzz_1e21_V_per_m2": -0.85, "asymmetry": 0.22, "Vzz_axis": "towards a neighbouring Ge", "isotope": "25Mg", "quadrupole_coupling_size_MHz": 4.09, "highest_NQR_line_MHz": 1.22}, "Mg2": {"Vzz_1e21_V_per_m2": 1.47, "asymmetry": 0.4, "Vzz_axis": "at 89° to its shortest bond (to Ge)", "isotope": "25Mg", "quadrupole_coupling_size_MHz": 7.05, "highest_NQR_line_MHz": 2.06}, "Mg3": {"Vzz_1e21_V_per_m2": -0.55, "asymmetry": 0.27, "Vzz_axis": "towards a neighbouring Ge", "isotope": "25Mg", "quadrupole_coupling_size_MHz": 2.66, "highest_NQR_line_MHz": 0.786}, "Mg4": {"Vzz_1e21_V_per_m2": -0.49, "asymmetry": 0.72, "Vzz_axis": "at 63° to its shortest bond (to Ge)", "isotope": "25Mg", "quadrupole_coupling_size_MHz": 2.38, "highest_NQR_line_MHz": 0.66}, "Mg5": {"Vzz_1e21_V_per_m2": -0.54, "asymmetry": 0.48, "Vzz_axis": "towards a neighbouring Mg", "isotope": "25Mg", "quadrupole_coupling_size_MHz": 2.58, "highest_NQR_line_MHz": 0.741}, "Ge1": {"Vzz_1e21_V_per_m2": 2.13, "asymmetry": 0.08, "isotope": "73Ge", "quadrupole_coupling_size_MHz": 10.1, "highest_NQR_line_MHz": 1.68}, "Ge2": {"Vzz_1e21_V_per_m2": -4.24, "asymmetry": 0.8, "isotope": "73Ge", "quadrupole_coupling_size_MHz": 20.1, "highest_NQR_line_MHz": 3.16}, "Ge3": {"Vzz_1e21_V_per_m2": 6.06, "asymmetry": 0.06, "isotope": "73Ge", "quadrupole_coupling_size_MHz": 28.7, "highest_NQR_line_MHz": 4.79}}}, "ground_state": {"method": "r²SCAN", "program": "dft", "energy_above_hull_meV_per_atom": 48, "magnetic_order": "none"}, "notes_on_the_results": {"notes": ["At Ba1, Ba2, Ge1, Ge2 and Ge3, a coarser mesh of k-points may change the gradient by up to a quarter, or by 0.04 × 10²¹ V/m² where it is small.", "Where the asymmetry is near 1, Vzz's sign and axis say little."]}, "run_times": {"this_property": ["r²SCAN single point with electric field gradients, 2 runs (18 atoms): 19 s (240 k-points) and 41 s (480 k-points) on 16 vCPUs (AMD EPYC)."]}}